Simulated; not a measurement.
{"formula": "CaZnOS", "space_group": "P6_3mc", "property": "the gap's shift by zero-point motion and by warming, and its slope", "method": {"name": "the gap with temperature, starting from the crystal as relaxed in r²SCAN", "program": "VASP 6.6.1; our DFT code; the learned potential PET-OMAD; the learned potential PET-MAD", "settings": {"functional": "r2SCAN"}, "run_in": "r²SCAN", "by_quantity": ["band gap: r²SCAN's gap plus its shift to 300 K, by r²SCAN's harmonic phonons, and in part a learned potential's expansion of a structure that it relaxed and DFT didn't", "slope of the gap with temperature, zero-point shift of the gap: r²SCAN's harmonic phonons, and in part a learned potential's expansion of a structure that it relaxed and DFT didn't"], "in_general": "Second-order perturbation theory (Allen, Heine and Cardona, non-adiabatic) shifts the ground state's band edges by PBEsol's or r²SCAN's harmonic phonons, corrected for long polar waves. Thermal expansion comes from a learned potential, which relaxes the crystal itself, and its effect from the ground state's method. Anharmonicity, spin–orbit coupling and excitons are omitted. PBE's zero-point shifts mostly lie within 25% of measured ones (Miglio and others, 2020), and slopes are usually too gentle. A run that names no functional takes r²SCAN where the tool allows that for the crystal, and otherwise PBEsol. In our tests on 15 crystals, r²SCAN's zero-point shifts were 40% over measured ones at the median. PBEsol's shifts are ABINIT's or Quantum ESPRESSO 7.5's, with our own pseudopotentials. r²SCAN's are VASP's, from displaced supercells. Our scripts join the sums and work out α, the expansion, supercells' force constants and, outside ABINIT, the longest waves."}, "caution": "Some of these results are doubtful; see the notes after them.", "values": {"zero-point_shift_of_the_gap_with_r²SCAN's_phonons_in_meV": -247, "shift_of_the_gap_at_300_K_from_the_static_crystal's_with_r²SCAN's_phonons_in_meV": -392, "change_of_the_gap_with_temperature_near_300_K_with_r²SCAN's_phonons_in_meV/K": -0.773, "change_of_the_gap_with_temperature_near_300_K_at_a_fixed_lattice_with_r²SCAN's_phonons_in_meV/K": -0.604, "zero-point_shift_of_the_gap_at_a_fixed_lattice_with_r²SCAN's_phonons_in_meV": -211, "shift_of_the_gap_at_300_K_at_a_fixed_lattice_with_r²SCAN's_phonons_in_meV": -324, "band_gap_at_300_K_with_r²SCAN's_phonons_in_eV": 3.0, "Fröhlich_coupling_α_of_the_more_strongly_coupled_carrier_with_r²SCAN's_phonons": 2.0}, "structure": {"cell": {"a": 3.75, "c": 11.333}, "sites": [["Ca", "2b", "1/3", "2/3", 0], ["Zn", "2a", 0, 0, 0.229], ["O", "2a", 0, 0, 0.0616], ["S", "2b", "1/3", "2/3", 0.3107]], "relaxed_in": "r²SCAN", "starting_structure": "a calculated one from the Materials Project"}, "notes_on_the_results": {"notes": ["The gap with temperature, by the non-adiabatic theory of Allen, Heine and Cardona in VASP, with r²SCAN's electrons and harmonic phonons in the ground state's own cell. Between the ground state's band edges this calculation has a gap of 3.40 eV.", "At a fixed lattice, zero-point motion moves the valence edge (at Γ) by +109 meV and the conduction edge (at Γ) by −102, and so the gap by −211. At 300 K these are +157, −167 and −324 meV.", "For comparison, the long-range field of polar phonons alone would bind a hole by 103 meV (α = 2, with ⟨√m⟩² = 0.89 electron masses), and an electron by 58 meV (α = 1.1, with ⟨√m⟩² = 0.29 electron masses). That is Fröhlich's αħω, with ε∞ = 4.4, ε₀ = 10.3 and a mean polar phonon of 50 meV. The Born charges and ε∞ are by perturbation theory in our DFT code, with r²SCAN.", "The phonons' mean energy is 31 meV. The atoms' root mean square displacements along one axis at 0 and 300 K are, in pm: O 5.9 and 9.5; S 5.1 and 9.2; Ca 5.1 and 9.8; Zn 4.6 and 10.0.", "The thermal expansion is by the quasi-harmonic approximation to first order, in the learned potential PET-OMAD, on a structure that the potential relaxed and DFT didn't. Put on the ground state's own cell, it changes the volume by +0.76% at 0 K and +1.46% at 300 K, by which temperature it has changed a by +0.48% and c by +0.50%. In r²SCAN that moves the gap by −36 and −68 meV, with a slope of −0.169 meV/K near 300 K. A second learned potential, PET-MAD, gives its own expansion, likewise of a structure that it relaxed, by which the gap in r²SCAN moves by −31 and −54 meV, with a slope of −0.132 meV/K. Such potentials' expansions are typically 10 to 20% off measurement, and they often err on which axis expands more.", "In all, the gap lies −247 meV from the static crystal's at 0 K, and −392 meV at 300 K. Near 300 K it changes by −0.773 meV/K: −0.604 by vibrations and −0.169 by expansion. With r²SCAN's static gap of 3.39 eV, that leaves 3.00 eV at 300 K.", "The phonons were calculated in one supercell, of 72 atoms and with one wave vector for its electrons, and interpolated to a mesh of 22×22×8, with a correction for longer polar waves. Halving that mesh moves the shifts at 0 and 300 K by 27 and 12 meV, and the slope by 0.08 meV/K. The sum's broadening, of 20 meV, makes the polar phonons' part of the slope a tenth or two too steep. The interpolation has the atoms' dipoles but not their quadrupoles, which overstates the piezoelectric coupling to sound, and can steepen the gap's fall by a few hundredths of a meV/K."], "on_the_method": {"caveats": ["A second learned potential, PET-MAD, gives its own expansion, likewise of a structure that it relaxed, by which the gap in r²SCAN moves by −31 and −54 meV, with a slope of −0.132 meV/K. Such potentials' expansions are typically 10 to 20% off measurement, and they often err on which axis expands more."]}}, "run_times": {"this_calculation": ["Our DFT code, r²SCAN single point, 8 runs (8 atoms): from 6 s (72 k-points) to 13 s (400 k-points) on 4 vCPUs (Intel Xeon), summing to 91 s.", "Our DFT code, r²SCAN DFPT permittivity and Born charges with their ground state (8 atoms, 72 k-points, further k-points of its own for the field's response): 20 s on 4 vCPUs (AMD EPYC).", "The learned potential PET-OMAD, relaxation, and quasi-harmonic phonons in supercells (8-atom unit cell): 88 s on 4 vCPUs (Intel Xeon).", "Our DFT code, r²SCAN single point with band energies, 7 runs (8 atoms, 72 k-points, bands at 38 k-points): 12 s each on 4 vCPUs (Intel Xeon), summing to 84 s.", "The learned potential PET-MAD, relaxation, and quasi-harmonic phonons in supercells (8-atom unit cell): 1.8 min on 4 vCPUs (Intel Xeon)."]}}